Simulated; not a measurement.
{"formula": "Am3Si4", "space_group": "Immm", "property": "Bader charges", "method": {"name": "r²SCAN, with Bader's analysis of the density", "program": "our DFT code", "known_error": "In our tests on over 100 crystals, our DFT code's and VASP's mean charges of an element differed by 0.01 e in the median, and by about 0.3 e at most, in perchlorates, where our DFT code's match a calculation with all the electrons."}, "notes": ["Sites are numbered by element in the order of the structure's list, and are given only where an element's atoms differ by 0.05 e or more.", "A Bader charge is not an oxidation state: in a salt it's usually smaller, and in an alloy it also counts how the atoms share the space.", "Our own script averages the atoms' charges, and gives any maximum of the density on a bond between two like atoms of a non-metal or metalloid to those atoms.", "Electrons between the atoms, as in an electride, count as an atom's unless the density has a maximum there.", "The values leave out spin–orbit coupling.", "The remaining notes are on the crystal's structure and ground state.", "Rough estimates, from structures that learned potentials relaxed, put some other structures of this formula higher, and DFT didn't calculate them.", "Nearly all the compounds of Am from which the hull is built are copies of like elements' compounds, so a missing competing phase is likelier than usual.", "A partly filled 5f shell has several states in r²SCAN, and a calculation can end in one that is up to 0.1 eV per atom above the lowest, with another gap and another ranking of the magnetic orders. In our tests, r²SCAN's volumes for metals with moments on americium ran from 4 to 15% too large. In our tests against measurement, r²SCAN bound trivalent americium too weakly, by about 0.8 eV for each Am atom, and tetravalent by 0.4. So it can make americium divalent where it really isn't.", "The ground state's moments on americium are the spins alone, without the orbital moments that spin–orbit coupling brings. In trivalent americium, the usual kind, the orbital moment cancels the spin, so americium may really have no moment.", "DFT can miss strong correlation in the 5f bands of americium, so the real states at the Fermi level may be quite different.", "r²SCAN can give a metal moments that are too large, or that the real one lacks, and can choose the wrong order."], "caution": "The crystal's structure or ground state is in some doubt; see the notes after the results.", "structure": {"cell": {"a": 3.92, "b": 4.325, "c": 18.033}, "sites": [["Am", "2a", 0, 0, 0], ["Am", "4j", 0.5, 0, 0.1871], ["Si", "4i", 0, 0, 0.4352], ["Si", "4j", 0.5, 0, 0.3617]], "relaxed_in": "r²SCAN", "starting_structure": "a guess, made by putting other elements into another crystal's structure, with its cell estimated from like compounds, by learned potentials and a fit to DFT's volumes"}, "values": {"mean_charges_e": {"Am": 1.05, "Si": -0.78}, "charges_of_unlike_sites_e": {"Am1": 1.19, "Am2": 0.98, "Si1": -0.75, "Si2": -0.82}, "mean_basin_volumes_Å3": {"Am": 23.1, "Si": 20.9}}, "ground_state": {"method": "r²SCAN", "program": "our DFT code", "energy_above_hull_meV_per_atom": 0, "magnetic_order": "ferrimagnetic"}, "notes_on_the_results": {"notes": ["The remaining notes are on the crystal's structure and ground state.", "Spin–orbit coupling takes the ground state's density of states at the Fermi level from 0.60 to 1.00 per eV per atom. So large a change may come from a sharp peak, and is then unreliable."]}, "run_times": {"this_property": ["Our DFT code, r²SCAN single point with Bader charges (7 atoms, 640 k-points, spin-polarised): 64 s on 16 vCPUs (Intel Xeon)."]}}